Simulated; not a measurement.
{"formula": "HgTe", "space_group": "F-43m", "property": "the elastic constants, and the bulk, shear and Young's moduli", "method": {"name": "small strains, starting from the crystal as relaxed in r²SCAN", "program": "our DFT code", "run_in": "r²SCAN", "as_run": ["Our DFT code strained the relaxed crystal, in r²SCAN."], "in_general": "The cell is strained slightly along each independent direction, its atoms are relaxed, and the elastic constants are read from the stresses, in the ground state's own method and magnetic order. The moduli are Hill's means for a dense polycrystal at 0 K. They say how a perfect crystal gives at first, and nothing of when it yields or breaks. Our DFT code, VASP or ABINIT gives the forces and stresses, and our own scripts fit the constants to them. Outside our DFT code they also relax the atoms, and they correct VASP's stress for its cutoff."}, "notes": ["Our DFT code strained the relaxed crystal, in r²SCAN."], "values": {"bulk_modulus_in_GPa": 40, "shear_modulus_in_GPa": 14, "Young's_modulus_in_GPa": 37}, "structure": {"cell": {"a": 6.573}, "sites": [["Hg", "4a", 0, 0, 0], ["Te", "4c", 0.25, 0.25, 0.25]], "relaxed_in": "r²SCAN", "starting_structure": "a measured one from the Crystallography Open Database"}, "notes_on_the_results": {"notes": ["Elastic constants in GPa (atoms relaxed under strains of about 2%): C₁₁ = 50.2, C₁₂ = 34.9, C₄₄ = 20.4.", "A polycrystal, by Hill's mean: bulk modulus 40.0 GPa, shear modulus 13.8 GPa, Young's modulus 37.1 GPa, Poisson's ratio 0.35."]}, "run_times": {"this_calculation": ["Our DFT code, r²SCAN relaxation in a fixed cell for the elastic constants, 2 runs (2 atoms, 18×18×18 k-mesh, 3 steps): 38 s to 2.0 min each on 16 vCPUs (Intel Xeon)."]}}